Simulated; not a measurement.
{"formula": "SnNb2F11", "space_group": "Ibam", "property": "lattice thermal conductivity", "of": {"temperature_K": 300}, "method": {"name": "harmonic phonons by finite displacements in r²SCAN", "program": "Our DFT code for the forces and phonopy 4.13 for the interpolation, with our own scripts for the force constants and sums", "known_error": "In our tests of r²SCAN, 11 of 136 crystals with a measured structure had an imaginary mode, and in 7 crystals whose lowest mode was at 20i to 73i cm⁻¹, VASP's lay within 9 cm⁻¹ of it."}, "notes": ["The electrons are smeared by 0.15 eV, which weakens any anomaly that comes from the Fermi surface.", "The k-points can move a metal's low modes far: in our tests a denser mesh raised one by half in one metal, and made a large imaginary one real in another.", "The spectrum is that of this magnetic state, and weak moments that the real metal lacks could hide an instability.", "Wavevectors q are in the reciprocal axes of the conventional cell.", "The values leave out spin–orbit coupling.", "The remaining notes are on the crystal's structure and ground state.", "Without a U, r²SCAN can turn an insulating oxide or halide with moments into a metal.", "r²SCAN can give a metal moments that are too large, or that the real one lacks, and can choose the wrong order."], "caution": "Some of these results are doubtful; see the notes after them.", "structure": {"cell": {"a": 7.693, "b": 10.001, "c": 11.108}, "sites": [["Sn", "4a", 0, 0, 0.25], ["Nb", "8j", 0.1312, 0.3202, 0], ["F", "4d", 0.5, 0, 0], ["F", "8j", 0.1336, 0.7179, 0], ["F", "16k", 0.0995, 0.1922, 0.1298], ["F", "16k", 0.2452, 0.0758, 0.3792]], "relaxed_in": "r²SCAN", "starting_structure": "a calculated one from the Alexandria database"}, "values": {"conductivity_W_per_m_K": null}, "ground_state": {"method": "r²SCAN", "program": "our DFT code", "energy_above_hull_meV_per_atom": 43, "magnetic_order": "ferromagnetic", "kind_of_order_is_decided_in_this_method": false}, "notes_on_the_results": {"notes": ["No conductivity was calculated, since the Boltzmann equation needs every phonon to be real.", "The imaginary modes weren't calculated again with more k-points, although too few can make one where the bands are steep.", "There are imaginary modes at 5 of the 5 wavevectors that were calculated. The lowest calculated mode is 113i cm⁻¹ at the zone-boundary point q = (0, 0, 1). It has 64% of its kinetic energy on Sn and 30% on F. Sn moves furthest. So in r²SCAN the crystal would distort at 0 K, but that functional can invent such a mode in a magnetic metal. In our test it gave a stable ferromagnet (hcp Co) a mode of about 250i cm⁻¹ in two codes, where PBEsol has a real one at 266 cm⁻¹.", "The remaining notes are on the crystal's structure and ground state.", "The magnetic order is undecided, since the lowest states are too close to rank with confidence."]}, "run_times": {"this_property": ["Our DFT code, r²SCAN single point, 108 runs (spin-polarised): from 29 s (28 atoms, 128 k-points) to 4.5 min (56 atoms, 64 k-points) on 16 vCPUs, summing to 4.0 h.", "phonopy, phonon spectrum and thermal properties from given force constants (28 atoms): 3 s on 4 vCPUs (AMD EPYC).", "phonopy, phonon density of states from given force constants (28 atoms): 2 s on 4 vCPUs (AMD EPYC).", "Together these used 64 vCPU-hours."]}}